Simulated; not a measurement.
{"formula": "MnSb4O12", "space_group": "P1", "property": "magnetic ordering temperature, exchange couplings and magnons", "method": {"name": "r²SCAN+U (U = 1.7 eV on Mn) fit to collinear orders' energies, with a classical Monte Carlo", "program": "The DFT code and UppASD 6.0.2", "known_error": "On oxides and fluorides with a U it was mostly too low, and came within a quarter of the measured ordering temperature for 7 of 9 in our first test but only 1 of 11 in a second, where it gave 0.1 to 2 times the measured one, and it was far too high for a ferromagnetic iodide."}, "notes": ["The couplings are from the energies of collinear orders, with the relaxed crystal held. 14 runs were made, in cells of up to 34 atoms. The k-meshes have 24 to 36 points.", "The magnons are from linear spin-wave theory without anisotropy.", "The Curie–Weiss temperature is much rougher than an ordering temperature, and can have the wrong sign where couplings compete.", "A coupling's neighbours are the number of such pairs that an atom of its first site has, on average.", "With the same couplings, quantum spins S would have mean-field and Curie–Weiss temperatures (S + 1)/S times as large as these classical ones.", "With a U the couplings and magnons may still be too strong. Classical spins order too low, which can hide that in the temperature.", "The values leave out spin–orbit coupling.", "The remaining notes are on the crystal's structure and ground state.", "In our tests on oxides, the gap in r²SCAN with a U missed measured ones by 0.5 eV on average, and was about as often too wide as too narrow.", "r²SCAN+U can choose the wrong magnetic order, or give one to a crystal that really has none."], "caution": "Some of these results are doubtful; see the notes after them.", "values": {"neel_temperature_K": 2.5, "mean_field_temperature_K": 5.7, "curie_weiss_temperature_K": -6.9, "model_keeps_the_order": true, "magnon_bandwidth_meV": 1.1, "fastest_magnon_speed_km_per_s": 0.65, "slowest_magnon_speed_km_per_s": 0.08, "mean_spins_with_what_they_induce_μB": {"Mn": 3.0}, "chief_couplings": [{"pair": "Mn–Mn", "distance_Å": 4.99, "neighbours": 2, "spins": "opposed", "J_meV": -0.56}, {"pair": "Mn–Mn", "distance_Å": 5.43, "neighbours": 2, "spins": "opposed", "J_meV": -0.23}, {"pair": "Mn–Mn", "distance_Å": 7.32, "neighbours": 2, "spins": "parallel", "J_meV": -0.06}, {"pair": "Mn–Mn", "distance_Å": 7.44, "neighbours": 2, "spins": "opposed", "J_meV": -0.02}, {"pair": "Mn–Mn", "distance_Å": 8.77, "neighbours": 2, "spins": "parallel", "J_meV": -0.01}, {"pair": "Mn–Mn", "distance_Å": 8.91, "neighbours": 2, "spins": "parallel", "J_meV": -0.01}]}, "structure": {"cell": {"a": 4.995, "b": 5.426, "c": 7.442, "alpha": 95.66, "beta": 90.75, "gamma": 90.9}, "sites": [["Mn", "1a", -0.0003, 0.0006, 0.0001], ["Sb", "1a", 0.0006, 0.3882, 0.3203], ["Sb", "1a", 0.4939, 0.8562, 0.7846], ["Sb", "1a", 0.5072, 0.8647, 0.3096], ["Sb", "1a", 0.9879, 0.3901, 0.789], ["O", "1a", 0.1522, 0.379, 0.562], ["O", "1a", 0.1692, 0.7032, 0.8907], ["O", "1a", 0.1744, 0.05, 0.2238], ["O", "1a", 0.285, 0.1589, 0.8849], ["O", "1a", 0.3128, 0.5575, 0.2323], ["O", "1a", 0.3544, 0.8856, 0.5512], ["O", "1a", 0.6519, 0.5333, 0.7379], ["O", "1a", 0.661, 0.8595, 0.0447], ["O", "1a", 0.6871, 0.185, 0.3682], ["O", "1a", 0.8226, 0.6941, 0.3755], ["O", "1a", 0.8353, 0.0385, 0.7666], ["O", "1a", 0.8841, 0.3243, 0.047]], "relaxed_in": "r²SCAN+U (U = 1.7 eV on Mn)", "starting_structure": "a calculated one from the Materials Project"}, "ground_state": {"method": "r²SCAN+U", "program": "dft", "energy_above_hull_meV_per_atom": 50, "magnetic_order": "antiferromagnetic"}, "notes_on_the_results": {"notes": ["They are fitted to E = −Σ J e·e over pairs of unit vectors, so a positive J favours parallel spins. There are 6 couplings, out to 8.9 Å, which take in those of longer bonds. The fit has no separate term for one bond within that reach, at 7.43 Å, so its coupling is either missing or taken in by others. The fit misses the energies by 0.00 meV per spin, where those energies span 1.6 meV per spin.", "All of one atom's couplings add up to: Mn +1.47 meV. In such a sum each counts as positive where it favours this order. In the model, parallel spins lie 1.6 meV per spin above this order, with the structure held.", "In the model this order is stable against every small turn, so no spiral, canting or other order lies lower.", "In one direction its order has next to no stiffness, since its layers or chains are hardly coupled or since couplings cancel, and a lone layer or chain of such spins never quite orders. So the Monte Carlo's figure is only an estimate: the temperature at which the order spreads across the finite sample that was simulated, or across one of its layers. Whether and where the real crystal orders would depend on its anisotropy and on quantum fluctuations, which are left out."]}, "run_times": {"this_property": ["r²SCAN+U single point, 14 runs (34 atoms, spin-polarised): from 14 s (30 k-points) to 33 s (36 k-points) on 16 vCPUs (AMD EPYC), summing to 5.5 min.", "UppASD, classical Heisenberg Monte Carlo temperature scan with the model's ground state and spin waves (2 spins and 12 couplings per cell, supercells of some thousands of spins): 20 s on 16 vCPUs (AMD EPYC).", "Together these used 94 vCPU-minutes."]}}